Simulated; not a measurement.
{"material": "amorphous B₆₀Si₂₁Na₁₉ oxide", "family": "silicate glasses and oxynitrides", "design": {"base": "B", "second": "Si", "second_percent": 21, "third": "Na", "third_percent": 19, "fourth": null, "fourth_percent": 0, "nitrogen": 0}, "nominal_atomic_percent": {"B": 24.84, "Na": 7.87, "O": 58.59, "Si": 8.7}, "method": "One cell of this glass, which learned potentials quenched from the melt and DFT then relaxed. One cell's values scatter about the glass's. Springs kept the hot anions from pairing. So fast a quench leaves more disorder than a real glass has, and the composition may really crystallise or unmix. VASP then calculated the cells in r²SCAN+rVV10 at one k-point, without spin. A cell counts as relaxed if no force is over 0.15 eV/Å. A learned potential proposes how the ions follow a strain or a field, and directions in which it slides are pinned. That can leave one cell's modulus a fifth too high. The moduli are Voigt's averages, an upper bound. Neighbours are counted within 1.32 times the cation's usual distance to its three nearest anions, and their means are over the cations. The mean bond length averages each kind of bond's median. The formation energy is from the elements' crystals and molecules, whose runs had their own cutoff and k-meshes, with no correction. The electrons' responses are plain r²SCAN's. The spectrum is of independent electrons on a finer mesh, with the empty bands raised by HSE06's shift. Tauc's line is fitted where α is 30,000 to 200,000 per cm, and no gap is given where it ends well below the cells' lowest transitions. The index is at 633 nm, from ε∞ in a finite field, with that spectrum's dispersion.", "check_against_measurements": {"summary": "Against measurements on dense films and bulk glasses of oxides and oxynitrides, this method's mean error, and its root-mean-square error in a change, were: density 1% low and 5% (45 cases); Young's modulus 18% low and 21% (29 cases); index 1% high and 3% (34 cases); dielectric constant κ 3% low and 37% (76 cases); Tauc gap 13% low and 23% (31 cases, and 1 with no value). Over amorphous materials of all sorts, they were 1% high and 2% for 50 bond lengths, and 1% high and 13% for 53 coordination numbers. No formation energy or thermal conductivity was compared.", "properties": {"density": {"bar": "met", "least_change_taken_as_resolved": "12%"}, "Young's modulus": {"bar": "missed, with an error in a change of 21% (23% among films), against a bar of 11% and 64% for predicting no change", "least_change_taken_as_resolved": "26%"}, "refractive index": {"bar": "missed, with an error in a change of 4.1% among films, against a bar of 3.5% and 19% for predicting no change", "least_change_taken_as_resolved": "7%"}, "dielectric constant κ": {"bar": "missed, with an error in a change of 37% (45% among films), against a bar of 15% and 90% for predicting no change", "least_change_taken_as_resolved": "57%"}, "Tauc gap": {"bar": "missed, with an error in a change of 23%, against a bar of 9% and 39% for predicting no change", "least_change_taken_as_resolved": "26%"}, "mean bond length": {"bar": "missed, with an error in a change of 2.7% among films, against a bar of 2% and 22% for predicting no change", "least_change_taken_as_resolved": "4%"}, "mean coordination number": {"bar": "missed, with an error in a change of 13% (15% among films), against a bar of 10% and 69% for predicting no change", "least_change_taken_as_resolved": "17%"}}}, "atoms_in_the_cell": {"B": 26, "Na": 8, "O": 61, "Si": 9}, "density_g_per_cm3": 2.077, "youngs_modulus_gpa": 35.883, "mean_coordination": 4.0, "mean_bond_length_angstrom": 1.763, "formation_energy_ev_per_atom": -2.604, "static_dielectric_constant": 4.669, "refractive_index": 1.465, "tauc_gap_ev": 7.052, "bulk_modulus_gpa": 21.986, "shear_modulus_gpa": 14.611, "electronic_dielectric_constant": 2.122, "hse06_gap_between_levels_at_gamma_ev": 5.72, "failures": [], "structure_from_the_learned_potential": {"cubic_cell_side_angstrom": 11.078, "positions_angstrom": {"B": [[7.71, 6.294, 0.398], [0.7, 2.867, 8.565], [5.055, 1.721, 4.646], [2.246, 3.444, 0.367], [1.133, 1.776, 6.414], [8.138, 6.325, 9.105], [3.156, 0.481, 6.803], [2.875, 8.511, 2.01], [7.811, 10.859, 0.52], [10.084, 4.46, 3.587], [4.762, 7.691, 3.478], [1.51, 9.519, 8.938], [9.431, 8.753, 5.701], [6.505, 6.147, 2.426], [0.982, 8.538, 3.711], [1.668, 1.416, 1.241], [10.1, 10.309, 1.395], [4.476, 9.591, 7.318], [8.179, 4.44, 1.951], [2.967, 1.85, 3.293], [9.984, 9.705, 3.714], [8.735, 4.042, 5.855], [7.204, 2.086, 1.473], [2.321, 4.674, 9.433], [2.564, 6.034, 5.993], [4.79, 7.418, 5.985]], "Na": [[10.52, 4.552, 0.29], [3.671, 3.865, 7.242], [3.507, 10.138, 4.223], [4.896, 6.69, 8.703], [4.792, 9.866, 10.883], [8.742, 9.065, 9.723], [8.417, 1.535, 4.014], [5.961, 4.925, 4.915]], "O": [[4.138, 1.256, 3.722], [5.485, 6.56, 3.27], [7.723, 2.945, 5.797], [6.851, 5.591, 8.989], [6.101, 6.88, 6.177], [1.45, 9.059, 4.92], [1.886, 8.032, 2.835], [4.499, 8.274, 7.141], [8.104, 2.972, 1.95], [8.304, 8.047, 5.562], [0.706, 2.618, 5.446], [1.539, 0.568, 0.214], [10.723, 8.545, 3.465], [3.493, 2.87, 0.359], [4.579, 8.176, 4.722], [7.992, 3.202, 8.994], [9.541, 4.805, 2.397], [2.09, 0.846, 6.042], [9.525, 9.944, 4.969], [1.571, 9.273, 7.596], [8.076, 7.031, 10.392], [6.244, 1.292, 7.597], [2.243, 1.034, 2.442], [9.312, 5.456, 9.078], [5.463, 3.671, 9.914], [1.88, 3.529, 8.682], [9.708, 10.577, 2.724], [5.926, 3.75, 7.381], [2.654, 9.178, 0.86], [1.281, 2.748, 1.049], [9.389, 3.892, 4.573], [3.82, 10.42, 6.408], [6.853, 6.885, 1.332], [2.543, 10.006, 9.67], [7.544, 0.77, 1.478], [8.116, 5.007, 0.595], [2.588, 3.088, 3.678], [5.915, 2.462, 1.127], [0.403, 4.599, 3.674], [7.104, 4.996, 2.789], [8.103, 5.374, 5.979], [5.065, 10.164, 8.422], [0.434, 9.367, 9.795], [1.93, 4.601, 10.804], [10.664, 3.24, 9.274], [3.639, 1.247, 7.819], [1.585, 6.913, 6.345], [9.212, 10.535, 0.406], [8.131, 7.278, 7.996], [0.665, 1.803, 7.687], [4.866, 2.834, 5.447], [4.975, 1.128, 10.069], [2.178, 4.745, 5.664], [3.075, 5.547, 8.865], [9.646, 3.816, 6.953], [3.892, 6.247, 5.959], [4.191, 8.372, 2.394], [10.471, 8.343, 6.483], [0.256, 9.814, 1.199], [6.196, 1.112, 5.011], [6.976, 10.231, 10.831]], "Si": [[1.423, 9.992, 0.003], [9.379, 3.947, 8.518], [4.979, 2.528, 10.916], [1.43, 3.792, 4.596], [6.314, 2.412, 6.354], [1.003, 8.408, 6.371], [6.603, 4.024, 8.822], [5.055, 0.722, 8.505], [7.686, 6.834, 6.493]]}}, "structure_relaxed_by_dft": {"cubic_cell_side_angstrom": 11.063, "positions_angstrom": {"B": [[7.705, 6.294, 0.401], [0.716, 2.866, 8.543], [5.046, 1.679, 4.649], [2.22, 3.472, 0.372], [1.141, 1.752, 6.387], [8.135, 6.319, 9.093], [3.158, 0.448, 6.794], [2.854, 8.506, 2.015], [7.785, 10.83, 0.476], [10.09, 4.45, 3.561], [4.745, 7.672, 3.495], [1.525, 9.513, 8.93], [9.412, 8.739, 5.702], [6.51, 6.141, 2.444], [0.946, 8.527, 3.696], [1.649, 1.438, 1.233], [10.08, 10.315, 1.401], [4.48, 9.545, 7.326], [8.176, 4.425, 1.943], [2.965, 1.839, 3.283], [9.944, 9.71, 3.716], [8.733, 4.015, 5.832], [7.191, 2.087, 1.45], [2.318, 4.699, 9.407], [2.555, 6.009, 5.998], [4.782, 7.372, 6.002]], "Na": [[10.494, 4.663, 0.229], [3.701, 3.893, 7.237], [3.484, 10.107, 4.232], [4.897, 6.761, 8.848], [4.764, 9.866, 10.871], [8.752, 9.071, 9.645], [8.41, 1.516, 3.979], [5.967, 4.888, 4.919]], "O": [[4.131, 1.224, 3.716], [5.49, 6.551, 3.284], [7.716, 2.917, 5.759], [6.839, 5.591, 8.983], [6.101, 6.848, 6.161], [1.419, 9.058, 4.903], [1.851, 8.02, 2.818], [4.496, 8.223, 7.168], [8.1, 2.958, 1.948], [8.302, 8.009, 5.536], [0.708, 2.577, 5.402], [1.538, 0.607, 0.189], [10.67, 8.544, 3.449], [3.475, 2.907, 0.378], [4.548, 8.146, 4.742], [7.979, 3.2, 8.998], [9.538, 4.804, 2.373], [2.093, 0.81, 6.027], [9.493, 9.939, 4.976], [1.571, 9.263, 7.588], [8.074, 7.033, 10.379], [6.243, 1.292, 7.617], [2.228, 1.039, 2.429], [9.308, 5.439, 9.067], [5.421, 3.661, 9.865], [1.888, 3.55, 8.654], [9.673, 10.595, 2.73], [5.947, 3.745, 7.351], [2.652, 9.193, 0.87], [1.258, 2.773, 1.054], [9.397, 3.882, 4.553], [3.821, 10.367, 6.408], [6.868, 6.89, 1.353], [2.563, 10.015, 9.653], [7.515, 0.766, 1.433], [8.087, 4.992, 0.581], [2.607, 3.084, 3.673], [5.911, 2.495, 1.109], [0.423, 4.591, 3.652], [7.108, 4.982, 2.796], [8.105, 5.346, 5.974], [5.067, 10.135, 8.426], [0.452, 9.357, 9.802], [1.906, 4.623, 10.776], [10.661, 3.228, 9.264], [3.642, 1.224, 7.803], [1.592, 6.913, 6.325], [9.184, 10.479, 0.405], [8.134, 7.265, 7.979], [0.684, 1.806, 7.664], [4.86, 2.799, 5.448], [4.934, 1.131, 10.075], [2.146, 4.719, 5.682], [3.08, 5.578, 8.851], [9.634, 3.774, 6.944], [3.89, 6.197, 5.963], [4.168, 8.35, 2.412], [10.455, 8.342, 6.487], [0.272, 9.861, 1.225], [6.187, 1.067, 5.024], [6.956, 10.23, 10.741]], "Si": [[1.433, 10.011, 0.01], [9.374, 3.925, 8.509], [4.946, 2.544, 10.902], [1.435, 3.773, 4.586], [6.316, 2.385, 6.349], [1.002, 8.402, 6.363], [6.589, 4.024, 8.805], [5.051, 0.707, 8.516], [7.681, 6.809, 6.475]]}}, "run_times": ["melt and quench on the learned potential PET-MAD-S 1.6 (with VASP's single points, to correct its pressure), 6 runs (96 to 104 atoms): 5,805 to 12,353 s each on 4 vCPUs (AMD EPYC, Intel Xeon).", "r²SCAN+rVV10 relaxation in VASP, 6 runs (96 to 104 atoms): 871 to 3,485 s each on 16 vCPUs (AMD EPYC, Intel Xeon).", "r²SCAN response to a field in VASP, 4 runs (99 to 104 atoms): 1,269 to 1,966 s each on 16 vCPUs (AMD EPYC, Intel Xeon).", "r²SCAN response to a field in VASP (again, by damped steps, as the Born charges had missed their sum rule) (104 atoms): 1,589 s on 16 vCPUs (Intel Xeon).", "r²SCAN+rVV10 force constants in VASP, 4 runs (99 to 104 atoms): 961 to 1,463 s each on 16 vCPUs (AMD EPYC).", "r²SCAN+rVV10 elastic constants in VASP, 6 runs (96 to 104 atoms): 1,366 to 3,454 s each on 16 vCPUs (AMD EPYC, Intel Xeon).", "HSE06 levels in VASP, 4 runs (99 to 104 atoms): 116 to 213 s each on 16 vCPUs (AMD EPYC).", "r²SCAN optical spectrum in VASP, 4 runs (99 to 104 atoms): 530 to 1,034 s each on 16 vCPUs (AMD EPYC, Intel Xeon)."]}